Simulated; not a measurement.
{"formula": "InAs", "crystal": "InAs", "space_group": "F-43m", "property": "how much a point defect lowers the lattice thermal conductivity", "of": {"defect": "O on As's site", "site": "4c (0.25, 0.25, 0.25)", "charge": 1, "unpaired_electrons": 0, "guest's_distance_from_that_site_in_r²SCAN_Å": 0.4, "masses_amu": {"O": 16.0, "As": 74.9}, "1e20_per_cm3_as_percent_of_the_atoms": 0.29}, "series": ["Defects on As's site in InAs, at a charge of +1, as scatterers of heat", "O on As's site in InAs, at each charge, as a scatterer of heat", "O on As's site in different crystals, at a charge of +1, as a scatterer of heat"], "method": {"programs": "VASP 6.6.1 for the forces, phono3py 4.13 for three-phonon scattering and the Boltzmann equation, FourPhonon 1.3 for four-phonon scattering, and our own scripts for the sum over the three lowest branches, isotope scattering (by Tamura's formula), relaxations, force constants and T-matrix", "steps": ["The defect's spin and starting structure were taken from a separate search of ours in VASP, among several structures. By that search's energies in r²SCAN+rVV10, set against HSE06's band edges, this is its stable charge for Fermi levels from 0 to 0.42 eV above the valence-band top, in a gap of 0.43 eV.", "It was relaxed in r²SCAN in supercells of 64 and 216 sites, and from r²SCAN's structure in HSE06 and in PBEsol in 64, each at that method's own lattice constants, in a uniform background charge. Since one k-point can distort a defect in the small supercell, r²SCAN relaxed it there with 4 symmetric ones, and the force that one alone then leaves was taken out of the other two methods' relaxations. Its distances and stretching constants are given for the large supercell in r²SCAN, and for the small one in the other two.", "In each of those, force constants were calculated for the guest and its first neighbours, and for any far-moved or spin-bearing atoms and their neighbours, by moves of ±0.02 Å, with symmetry used for equivalent atoms. In r²SCAN's small supercell that was done for the nearest 17 atoms, out to about the second neighbours, and every method takes the outer ones' part from there. HSE06 and PBEsol take the change from the small supercell to the large one from r²SCAN. Further out, to about 12 Å, the change in the force constants comes from the defect's strain and the pure crystal's third-order constants.", "Each phonon's rate of scattering is the T-matrix's, which holds to all orders for one defect in an endless crystal (after Mingo and others, 2010). It's averaged over the defect's orientations, multiplied by the concentration, and added to the phonon's other rates. A rate that is given for a frequency is a weighted mean over the phonons within about 12% of it, each scaled to it as the fourth power (or within about 20% and as the square, for the pure crystal's). So near a sharp resonance it can be far from the rate at that very frequency. Mass and bonds interfere, so their separate parts don't add up to the whole. A resonance here is a frequency at which one scattering channel's phase shift rises through an odd multiple of π/2, where that channel scatters as strongly as it can. It may be sharp or very broad, and is counted only if the shift goes on by at least 0.1π before it falls back. The shifts are found with the crystal's spectrum smoothed over about 0.2% of its highest frequency, so a resonance that needs a sharper feature of that spectrum, such as a flat band's edge, isn't counted. In 200 tests on coarser grids of frequencies and wavevectors, 96% gave the same result within 3%. In the others the lowest resonance moved by up to 60%, or was found on only one grid.", "The pure crystal was relaxed in each method, at 0 K and with no thermal expansion. HSE06's was relaxed in r²SCAN with the hybrid's change in the forces and stress added, as found in a supercell of 64 atoms.", "Its harmonic force constants come from moving each atom by ±0.02 Å, in r²SCAN in a supercell of 216 atoms. HSE06's and PBEsol's are those, plus the method's own difference from r²SCAN in 64 atoms. Each supercell has one k-point, away from Γ, and a cutoff of 420 eV. The host's In has its d shell in the PAW core. The dipoles' long-range part has VASP's Born charges in PBEsol, and the electronic permittivity in HSE06 from our DFT code. It's multiplied by 1.01 in HSE06 and 0.86 in PBEsol, as fitted to their distant force constants.", "Its third- and fourth-order constants were fitted to the forces in small, randomly shaken supercells, in r²SCAN and in PBEsol. HSE06 has no fit of its own. It takes r²SCAN's, with the third order multiplied by 1.03, the ratio of the two methods' cubic forces in one shaken supercell.", "The conductivity is the lattice's alone, with three-phonon, four-phonon and natural isotope scattering, and is a mean over directions unless one is named. Relaxation times were summed over a mesh of 29,791 wavevectors, except in the three lowest branches, which our own script summed over 6,000 distinct ones that crowd towards Γ. There the three- and four-phonon rates are interpolated, with the three-phonon ones near Γ calculated on meshes two and four times as fine. For longer waves than were calculated, both are taken to fall as the square of the frequency. What the full solution of the Boltzmann equation adds to the relaxation times' result was taken from a mesh of 9,261 wavevectors, and the tunnelling between branches was added."], "known_error": "This method missed our pass mark against measurements at 300 K. For 11 impurities that give few free carriers, r²SCAN's added thermal resistivity is typically off by a factor of 1.6, either way, where the mark was 1.5. The worst three are off by 2.5 to 3, and the conductivity itself typically by 22%. Of 21 pairs of their samples that differ clearly, 15 are in the right order. A twelfth impurity gave no result. It's much worse for dopants that give free carriers. For five in Si, 3C-SiC and GaN, the measured added resistivity is typically four times r²SCAN's, and can be far more, probably because the carriers' own scattering is left out. So these values aren't those of a crystal with that many free carriers. The change in the force constants is cut off beyond the nearest atoms, in every method alike. Against r²SCAN's own forces for a frozen sound wave, on ten dopants, that put the bonds' part of the scattering off by about 10% in the middle of the acoustic band, and by a typical factor of 1.5 (2.7 at worst) at the lowest frequencies tested, either way. Against published calculations of 12 defects, r²SCAN's added resistivity is within 40% for nine. For three shallow dopants it's about two to four times smaller than theirs, which we haven't explained."}, "results": {"r²SCAN": {"mean_conductivity_at_300_K_without_free_carriers_W_per_m_K": {"pure": 25.3, "1e17 per cm³": 25.0, "1e18 per cm³": 23.4, "1e19 per cm³": 18.0, "1e20 per cm³": 8.84, "1e21 per cm³": 2.96}, "defects_per_cm3_that_lower_it_by": {"a tenth": 1.5e+18, "half": 3.9e+19}, "with_1e20_defects_per_cm3": {"fall_at_300_K_percent": 65, "added_thermal_resistivity_at_300_K_m_K_per_kW": 74, "conductivity_at_300_K_with_part_of_the_scattering_W_per_m_K": {"the change of mass alone": 22.8, "the change of the bonds alone": 9.13}, "other_conductivities_W_per_m_K": {"at 200 K": {"pure": 42.9, "with_defects": 11.5}, "at 400 K": {"pure": 17.5, "with_defects": 7.22}, "at 600 K": {"pure": 10.3, "with_defects": 5.25}, "with boundaries that limit free paths to 20 nm, at 300 K": {"pure": 3.37, "with_defects": 2.56}, "with boundaries that limit free paths to 100 nm, at 300 K": {"pure": 7.73, "with_defects": 4.47}, "with boundaries that limit free paths to 1000 nm, at 300 K": {"pure": 16.4, "with_defects": 6.1}}, "below_which_half_of_the_heat_is_carried_by_relaxation_times_at_300_K": {"frequency_THz": {"pure": 1.1}, "free_path_nm": {"pure": 420}}, "mean_scattering_rates_of_phonons_at_300_K_per_ns": {"0.5 THz": {"by_their_mass_alone": 0.016, "in_the_pure_crystal": 2.8}, "1 THz": {"by_their_mass_alone": 0.34, "in_the_pure_crystal": 5.0}, "1.5 THz": {"by_their_mass_alone": 3.8, "in_the_pure_crystal": 29}, "2 THz": {"by_their_mass_alone": 7.3, "in_the_pure_crystal": 100}}}, "lowest_resonance": {"frequency_THz": 0.66}, "the_guest's_neighbours": [{"to": "3 In", "distance_Å": 2.23, "stretching_constant_eV_per_Å2": 4.1}, {"to": "1 In", "distance_Å": 3.4, "stretching_constant_eV_per_Å2": -0.9}], "As's_neighbours_in_the_pure_crystal": [{"to": "4 In", "distance_Å": 2.65, "stretching_constant_eV_per_Å2": 5.2}], "principal_stiffnesses_against_moving_that_atom_alone_eV_per_Å2": {"O": [2.7, 9.1, 9.1], "As in the pure crystal": [9.4, 9.4, 9.4]}}, "HSE06": {"mean_conductivity_at_300_K_without_free_carriers_W_per_m_K": {"pure": 28.4, "1e17 per cm³": 28.2, "1e18 per cm³": 26.3, "1e19 per cm³": 20.0, "1e20 per cm³": 10.9, "1e21 per cm³": 4.64}, "defects_per_cm3_that_lower_it_by": {"a tenth": 1.5e+18, "half": 4.2e+19}, "with_1e20_defects_per_cm3": {"fall_at_300_K_percent": 62, "added_thermal_resistivity_at_300_K_m_K_per_kW": 57, "conductivity_at_300_K_with_part_of_the_scattering_W_per_m_K": {"the change of mass alone": 25.7, "the change of the bonds alone": 10.7}, "other_conductivities_W_per_m_K": {"at 200 K": {"pure": 47.7, "with_defects": 14.8}, "at 400 K": {"pure": 19.9, "with_defects": 8.71}, "at 600 K": {"pure": 11.9, "with_defects": 6.23}, "with boundaries that limit free paths to 20 nm, at 300 K": {"pure": 3.5, "with_defects": 2.6}, "with boundaries that limit free paths to 100 nm, at 300 K": {"pure": 8.21, "with_defects": 4.53}, "with boundaries that limit free paths to 1000 nm, at 300 K": {"pure": 18.0, "with_defects": 6.67}}, "below_which_half_of_the_heat_is_carried_by_relaxation_times_at_300_K": {"frequency_THz": {"pure": 1.1}, "free_path_nm": {"pure": 470}}, "mean_scattering_rates_of_phonons_at_300_K_per_ns": {"0.5 THz": {"by_their_mass_alone": 0.014, "in_the_pure_crystal": 2.5}, "1 THz": {"by_their_mass_alone": 0.28, "in_the_pure_crystal": 4.1}, "1.5 THz": {"by_their_mass_alone": 2.8, "in_the_pure_crystal": 23}, "2 THz": {"by_their_mass_alone": 8.7, "in_the_pure_crystal": 88}}}, "lowest_resonance": {"frequency_THz": 1.1}, "the_guest's_neighbours": [{"to": "3 In", "distance_Å": 2.22, "stretching_constant_eV_per_Å2": 4.1}, {"to": "1 In", "distance_Å": 3.69, "stretching_constant_eV_per_Å2": -0.6}], "As's_neighbours_in_the_pure_crystal": [{"to": "4 In", "distance_Å": 2.65, "stretching_constant_eV_per_Å2": 5.3}], "principal_stiffnesses_against_moving_that_atom_alone_eV_per_Å2": {"O": [3.0, 9.5, 9.5], "As in the pure crystal": [9.8, 9.8, 9.8]}}, "PBEsol": {"no_result": "Set in the endless crystal, the defect's force constants in PBEsol leave one distortion unstable, though the supercell showed no clear instability. So it lies too near an instability for harmonic scattering rates."}}, "structure": {"host": {"cell_in_Å": {"r²SCAN": {"a": 6.131}, "HSE06": {"a": 6.109}, "PBEsol": {"a": 6.123}}, "sites_in_r²SCAN": [["In", "4a", 0.0, 0.0, 0.0], ["As", "4c", 0.25, 0.25, 0.25]], "starting_structure": "a measured one from the Crystallography Open Database"}, "the_guest's_place_in_r²SCAN_as_fractions_of_the_cell": [0.212, 0.212, 0.288], "nearby_atoms_in_r²SCAN_in_Å_from_the_guest_with_x_along_a_and_y_in_the_plane_of_a_and_b": [["O", 0.0, 0.0, 0.0], ["In", -1.17, -1.17, -1.5], ["In", 1.5, -1.17, 1.17], ["In", -1.17, 1.5, 1.17], ["In", 1.97, 1.97, -1.97], ["As", -2.81, -2.81, -0.2], ["As", 0.19, -2.81, 2.8], ["As", -2.81, 0.19, 2.8], ["As", -2.74, 0.23, -3.19], ["As", 3.19, 0.23, 2.74], ["As", 3.19, -2.74, -0.23], ["As", 0.23, -2.74, -3.19], ["As", -2.74, 3.19, -0.23], ["As", 0.23, 3.19, 2.74], ["As", 3.32, 3.32, -0.2], ["As", 0.2, 3.32, -3.32], ["As", 3.32, 0.2, -3.32]]}, "notes": {"on all the methods": ["These values are for this defect alone, spread at random, with no clusters or precipitates. The higher concentrations may be far more than the crystal can dissolve.", "A charged defect comes with free carriers or with other defects that balance its charge, and their own scattering is left out, as is any heat that carriers conduct. For a shallow dopant, the free carriers can scatter more than the dopant does.", "The charge's pull on the ions is included only within the supercell. In 16 tests in r²SCAN, carrying it on to 11 Å by Coulomb's law typically raised the added resistivity by about 10% (from −4 to +21%), so it's probably a little low here, unless other charges screen that pull. The rates at the lowest frequencies typically rose by half, and at most nearly threefold, while some others fell. In 56 more tests it moved the lowest resonance by over 10% in about a tenth, and at most by a factor of two.", "Spin–orbit coupling is left out.", "In r²SCAN, the added resistivity at 1e20 per cm³ changes by 0.73% without the finest mesh of wavevectors, by relaxation times, and by 1.4% if the second neighbours' own force constants come from the strain alone.", "The pure crystal's band gap closes, or nearly so, at Γ in r²SCAN and PBEsol. The supercells' k-points avoid Γ, and have a gap.", "The pure crystal's own force constants and scattering rates were calculated once beforehand, in 125 core-hours, which the runs below leave out.", "VASP prints its BRMIX warning once in a charged cell's first, rough run, since that starts from neutral atoms' density. That one is harmless."], "on r²SCAN": ["An atom beside the defect is held so loosely that it would move by 0.27 Å (root mean square) along its softest direction at 300 K, against 0.11 Å in the pure crystal. Harmonic force constants describe that poorly, so these values are rough."]}, "run_times": ["r²SCAN relaxation in VASP, 3 runs (64 to 216 atoms): 902 to 1,630 s each on 32 vCPUs (AMD EPYC, Intel Xeon).", "r²SCAN relaxation in VASP (64 atoms): 77 s on 16 vCPUs (Intel Xeon).", "r²SCAN force constants in VASP (64 atoms): 1,370 s on 16 vCPUs (AMD EPYC).", "the change in the force constants, and the supercell's stability, 4 runs: 2 s each on 4 vCPUs (AMD EPYC, Intel Xeon).", "r²SCAN force constants in VASP, 3 runs (216 atoms): 1,636 to 3,365 s each on 32 vCPUs (AMD EPYC, Intel Xeon).", "the T-matrix, and the Boltzmann equation in phono3py, 2 runs: 288 to 290 s each on 16 vCPUs (Intel Xeon).", "the scattering's phase shifts, for any resonances, 2 runs: 90 to 101 s each on 16 vCPUs (AMD EPYC, Intel Xeon).", "HSE06 relaxation in VASP (64 atoms): 814 s on 16 vCPUs (Intel Xeon).", "HSE06 force constants in VASP, 2 runs (64 atoms): 930 to 1,725 s each on 16 vCPUs (Intel Xeon).", "PBEsol relaxation in VASP (64 atoms): 81 s on 16 vCPUs (Intel Xeon).", "PBEsol force constants in VASP (64 atoms): 360 s on 16 vCPUs (Intel Xeon).", "the T-matrix, and the Boltzmann equation in phono3py, with no result: 35 s on 16 vCPUs (Intel Xeon)."]}